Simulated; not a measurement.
{"formula": "La2Rh2Si", "space_group": "C2/c", "property": "relaxed structure and formation energy", "method": {"name": "r²SCAN", "program": "dft", "known_error": "On alloys and other crystals with few anions or none in our tests, it missed measured formation enthalpies by 0.05 eV per atom and volumes by 1.5% on average. Its competing phases and elements may have used any of our builds. Put on one zero, their energies agreed within 0.13 meV per atom in nine of ten, but about one magnetic run in fifty ended in another state."}, "notes": ["A learned potential took the relaxation's first steps, and DFT finished it. No distortion of lower symmetry was looked for, except any that an order of spins or orbitals brings, so the crystal may be unstable against one.", "The hull is built from a list of measured and predicted phases of these elements, in the same method. Most of those were relaxed by a learned potential and then loosely by DFT, which in a few left the potential's cell as it was.", "In our tests the cohesive energies of 22 transition metals missed by 0.4 eV per atom on average, and a compound carries its elements' errors in proportion.", "The states at the Fermi level are averaged over about 0.1 eV.", "The formation energy is relative to double hcp La, fcc Rh and diamond Si.", "Our list of phases has no other structure of this formula, so none was compared."], "structure": {"cell": {"a": 9.966, "b": 5.774, "c": 7.772, "beta": 105.74}, "sites": [["La", "8f", 0.1508, 0.1418, 0.1508], ["Rh", "8f", 0.1226, 0.365, 0.5106], ["Si", "4e", 0, 0.6142, 0.25]], "relaxed_in": "r²SCAN", "before_relaxation": {"source": "a calculated one from the Alexandria database", "space_group": "C2/c", "cell": {"a": 9.997, "b": 5.717, "c": 7.815, "beta": 104.49}, "sites": [["La", "8f", 0.1488, 0.1411, 0.1486], ["Rh", "8f", 0.1259, 0.3701, 0.5067], ["Si", "4e", 0, 0.6205, 0.25]]}}, "values": {"formation_energy_eV_per_atom": -0.905, "energy_above_hull_meV_per_atom": 52, "cohesive_energy_eV_per_atom": 5.59, "band_gap_eV": 0.0, "states_at_fermi_level_per_eV_per_atom": 0.65, "unenhanced_sommerfeld_coefficient_mJ_per_K2_per_mol_of_atoms": 1.53, "density_g_per_cm3": 7.89, "volume_Å3_per_atom": 21.53, "magnetic_order": "none", "dimensions_of_bonding": 3, "is_polar": false, "nearest_neighbours_Å": {"Rh–Si": 2.49, "La–Rh": 2.97}, "neighbours": {"La": "6 Rh at 2.97 to 3.28 Å, 4 Si at 3.31 to 3.57 Å and 5 La at 3.60 to 3.73 Å", "Rh": "2 Si at 2.49 and 2.51 Å (110° apart), 2 Rh at 2.87 and 2.91 Å and 6 La at 2.97 to 3.28 Å", "Si": "4 Rh (2 at 2.49 and 2 at 2.51 Å) and 8 La at 3.31 to 3.57 Å"}, "lowest_mixture_of_other_formulas": [{"formula": "LaRhSi", "space_group": "P2_13", "share_of_atoms": 0.6, "formation_energy_eV_per_atom": -1.054, "structure_is_from": "the Materials Project"}, {"formula": "LaRh", "space_group": "P6_3/mmc", "share_of_atoms": 0.4, "formation_energy_eV_per_atom": -0.812, "structure_is_from": "Alexandria"}], "energy_above_that_mixture_meV_per_atom": 52}, "notes_on_the_results": {"notes": ["The relaxed crystal is itself among the listed phases, one from Alexandria.", "No lower state came from starting with parallel or opposed spins."]}, "run_times": {"relaxation_and_ground_state": ["The learned potential PET-MAD, first guess at the structure, which DFT may not use (10 atoms): 12 s on 4 vCPUs (AMD EPYC).", "r²SCAN single point, 2 runs (10 atoms): 14 s (144 k-points, light settings) and 19 s (48 k-points, spin-polarised) on 4 vCPUs (AMD EPYC).", "r²SCAN single point, 9 runs: from 7 s (10 atoms, 144 k-points, spin-polarised, light settings) to 21 s (20 atoms, 72 k-points, spin-polarised, light settings) on 16 vCPUs (AMD EPYC), summing to 2.0 min.", "r²SCAN relaxation (10 atoms, 200 k-points, 10 steps): 21 s on 16 vCPUs (AMD EPYC).", "r²SCAN single point with band energies (10 atoms, 200 k-points, bands at 297 k-points): 23 s on 16 vCPUs (AMD EPYC).", "Together these used 46 vCPU-minutes."]}}